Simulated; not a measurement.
{"material": "amorphous In₆₇Sn₂₈Zn₅ oxide", "family": "amorphous oxide semiconductors", "design": {"base": "In", "second": "Zn", "second_percent": 5, "third": "Sn", "third_percent": 28, "fourth": null, "fourth_percent": 0}, "nominal_atomic_percent": {"In": 25.62, "O": 61.76, "Sn": 10.71, "Zn": 1.91}, "method": "One cell of this glass, which learned potentials quenched from the melt and DFT then relaxed. One cell's values scatter about the glass's. Springs kept the hot anions from pairing. So fast a quench leaves more disorder than a real glass has, and the composition may really crystallise or unmix. VASP then calculated the cells in r²SCAN+rVV10 at one k-point, without spin. A cell counts as relaxed if no force is over 0.15 eV/Å. A learned potential proposes how the ions follow a strain or a field, and directions in which it slides are pinned. That can leave one cell's modulus a fifth too high. The moduli are Voigt's averages, an upper bound. Neighbours are counted within 1.32 times the cation's usual distance to its three nearest anions, and their means are over the cations. The mean bond length averages each kind of bond's median. The formation energy is from the elements' crystals and molecules, whose runs had their own cutoff and k-meshes, with no correction. The electrons' responses are plain r²SCAN's. ε∞ is from our DFT code, by perturbation theory on a 3×3×3 mesh, with the cells as VASP had relaxed them. The ions' part of κ is VASP's, with Born charges from a finite field at one k-point. The spectrum is VASP's, of independent electrons on a 3×3×3 mesh, with the empty bands raised by HSE06's shift. Tauc's line is fitted where α is 30,000 to 200,000 per cm, and no gap is given where it ends well below the cells' lowest transitions. The index is at 633 nm, from our DFT code's ε∞, with that spectrum's dispersion.", "check_against_measurements": {"summary": "Against measurements on dense films and bulk glasses of oxides and oxynitrides, this method's mean error, and its root-mean-square error in a change, were: density 1% low and 5% (45 cases); Young's modulus 18% low and 21% (29 cases); index 1% high and 3% (34 cases); dielectric constant κ 3% low and 37% (76 cases); Tauc gap 13% low and 23% (31 cases, and 1 with no value). Over amorphous materials of all sorts, they were 1% high and 2% for 50 bond lengths, and 1% high and 13% for 53 coordination numbers. No formation energy or thermal conductivity was compared. Those cases had ε∞ from VASP's finite field at one k-point, so the index and κ with our DFT code's ε∞ haven't been compared with measurements.", "properties": {"density": {"bar": "met", "least_change_taken_as_resolved": "12%"}, "Young's modulus": {"bar": "missed, with an error in a change of 21% (23% among films), against a bar of 11% and 64% for predicting no change", "least_change_taken_as_resolved": "26%"}, "refractive index": {"bar": "missed, with an error in a change of 4.1% among films, against a bar of 3.5% and 19% for predicting no change", "least_change_taken_as_resolved": "7%"}, "dielectric constant κ": {"bar": "missed, with an error in a change of 37% (45% among films), against a bar of 15% and 90% for predicting no change", "least_change_taken_as_resolved": "57%"}, "mean bond length": {"bar": "missed, with an error in a change of 2.7% among films, against a bar of 2% and 22% for predicting no change", "least_change_taken_as_resolved": "4%"}, "mean coordination number": {"bar": "missed, with an error in a change of 13% (15% among films), against a bar of 10% and 69% for predicting no change", "least_change_taken_as_resolved": "17%"}}}, "atoms_in_the_cell": {"In": 26, "O": 63, "Sn": 11, "Zn": 2}, "density_g_per_cm3": 6.549, "youngs_modulus_gpa": 105.831, "mean_coordination": 5.641, "mean_bond_length_angstrom": 2.115, "formation_energy_ev_per_atom": -1.748, "static_dielectric_constant": 15.796, "refractive_index": 2.154, "bulk_modulus_gpa": 91.206, "shear_modulus_gpa": 40.498, "electronic_dielectric_constant": 4.34, "hse06_gap_between_levels_at_gamma_ev": 2.092, "failures": [], "structure_from_the_learned_potential": {"cubic_cell_side_angstrom": 11.155, "positions_angstrom": {"In": [[8.747, 0.463, 7.643], [7.927, 4.881, 10.832], [7.201, 7.134, 4.705], [9.373, 7.098, 1.817], [5.229, 8.934, 6.989], [5.548, 9.836, 2.158], [1.964, 3.004, 5.018], [8.433, 7.937, 7.719], [6.473, 0.544, 5.328], [8.767, 0.212, 3.07], [10.892, 8.634, 4.18], [1.153, 1.151, 2.47], [1.696, 4.302, 7.917], [1.069, 1.1, 8.639], [6.652, 2.494, 2.256], [9.289, 1.824, 11.026], [0.079, 0.608, 5.35], [3.031, 6.512, 5.084], [0.4, 9.214, 7.288], [10.339, 6.048, 5.534], [6.508, 2.532, 8.426], [10.797, 7.275, 10.068], [2.087, 8.971, 1.543], [10.562, 10.141, 0.062], [10.306, 3.672, 2.822], [5.532, 8.055, 10.272]], "O": [[9.629, 4.358, 4.624], [0.99, 6.75, 4.532], [3.893, 3.105, 4.155], [3.529, 9.515, 3.07], [10.73, 0.064, 7.248], [9.747, 3.828, 10.004], [3.474, 7.798, 9.682], [10.177, 8.121, 6.12], [1.042, 5.785, 9.985], [3.799, 10.003, 0.439], [8.68, 0.84, 5.476], [8.916, 6.247, 9.401], [6.045, 7.27, 8.389], [7.59, 6.101, 1.267], [6.518, 2.565, 4.572], [1.257, 3.058, 9.486], [4.731, 10.673, 5.79], [8.376, 6.029, 6.682], [1.275, 2.282, 6.852], [6.088, 7.869, 2.909], [5.261, 4.013, 1.752], [5.026, 6.356, 0.231], [9.543, 8.296, 0.192], [7.838, 9.807, 8.547], [6.739, 4.515, 9.101], [10.613, 0.6, 9.883], [10.631, 5.297, 1.362], [10.531, 10.633, 3.703], [2.491, 6.966, 1.302], [7.937, 1.229, 9.492], [2.599, 0.58, 10.058], [8.468, 2.989, 7.297], [10.233, 8.609, 8.68], [7.075, 8.6, 6.111], [2.035, 10.244, 7.978], [1.146, 8.914, 10.566], [2.494, 4.396, 0.505], [5.338, 1.355, 9.999], [6.565, 0.714, 7.417], [3.557, 5.145, 8.932], [0.216, 8.004, 2.272], [5.107, 6.015, 5.987], [1.168, 9.693, 5.376], [8.627, 2.305, 3.023], [10.976, 5.164, 7.381], [11.049, 2.557, 1.117], [5.311, 3.622, 7.015], [5.474, 0.826, 1.665], [0.166, 2.203, 4.011], [9.131, 7.266, 3.847], [0.999, 10.7, 1.34], [6.907, 10.651, 3.567], [3.975, 5.698, 3.327], [6.656, 5.261, 3.887], [1.495, 4.267, 3.145], [2.898, 2.001, 1.632], [9.026, 0.08, 1.021], [2.18, 0.764, 4.424], [2.559, 4.745, 6.1], [6.482, 9.595, 0.096], [4.901, 9.801, 8.906], [3.506, 8.34, 5.922], [7.726, 3.049, 0.559]], "Sn": [[3.06, 10.138, 4.9], [5.719, 6.031, 2.157], [3.983, 0.952, 0.307], [5.346, 4.166, 5.033], [3.309, 3.907, 2.323], [3.021, 6.12, 10.712], [5.281, 5.447, 7.961], [9.164, 4.68, 8.084], [0.485, 4.063, 11.027], [2.852, 9.732, 9.709], [6.534, 10.884, 9.632]], "Zn": [[1.136, 6.192, 2.542], [8.529, 2.841, 5.174]]}}, "structure_relaxed_by_dft": {"cubic_cell_side_angstrom": 11.125, "positions_angstrom": {"In": [[8.784, 0.487, 7.704], [7.895, 4.888, 10.812], [7.156, 7.096, 4.739], [9.341, 7.085, 1.817], [5.204, 8.941, 6.984], [5.508, 9.801, 2.184], [1.95, 2.994, 5.003], [8.41, 7.939, 7.71], [6.52, 0.482, 5.34], [8.742, 0.18, 2.992], [10.85, 8.603, 4.165], [1.125, 1.121, 2.471], [1.685, 4.305, 7.898], [1.092, 1.103, 8.595], [6.625, 2.486, 2.278], [9.263, 1.854, 11.007], [11.116, 0.601, 5.32], [3.021, 6.5, 5.061], [0.44, 9.165, 7.266], [10.296, 6.028, 5.514], [6.456, 2.506, 8.401], [10.764, 7.233, 10.04], [2.054, 8.956, 1.52], [10.52, 10.113, 11.092], [10.265, 3.66, 2.808], [5.551, 8.022, 10.26]], "O": [[9.571, 4.356, 4.595], [0.975, 6.729, 4.516], [3.882, 3.101, 4.146], [3.491, 9.497, 3.068], [10.749, 0.042, 7.24], [9.723, 3.837, 9.976], [3.498, 7.766, 9.625], [10.142, 8.092, 6.119], [1.059, 5.761, 9.915], [3.784, 9.971, 0.446], [8.738, 0.814, 5.5], [8.88, 6.254, 9.365], [6.062, 7.263, 8.368], [7.558, 6.106, 1.276], [6.508, 2.51, 4.583], [1.276, 3.044, 9.467], [4.713, 10.675, 5.78], [8.306, 6.017, 6.649], [1.279, 2.312, 6.847], [6.04, 7.841, 2.945], [5.24, 3.994, 1.741], [5.019, 6.325, 0.234], [9.509, 8.273, 0.184], [7.863, 9.793, 8.601], [6.758, 4.502, 9.053], [10.545, 0.633, 9.791], [10.599, 5.286, 1.337], [10.517, 10.602, 3.633], [2.466, 6.953, 1.267], [7.894, 1.272, 9.499], [2.599, 0.577, 10.007], [8.441, 2.966, 7.274], [10.229, 8.607, 8.67], [7.055, 8.623, 6.105], [2.096, 10.199, 7.911], [1.158, 8.881, 10.498], [2.491, 4.382, 0.5], [5.314, 1.357, 9.992], [6.581, 0.679, 7.41], [3.575, 5.118, 8.902], [0.207, 7.988, 2.253], [5.12, 6.005, 5.961], [1.148, 9.666, 5.342], [8.609, 2.266, 3.014], [10.919, 5.137, 7.355], [11.017, 2.545, 1.111], [5.29, 3.606, 7.007], [5.437, 0.82, 1.686], [0.144, 2.203, 4.007], [9.08, 7.255, 3.846], [0.98, 10.692, 1.265], [6.908, 10.59, 3.563], [3.932, 5.702, 3.288], [6.633, 5.217, 3.874], [1.473, 4.246, 3.137], [2.867, 1.993, 1.636], [8.979, 0.066, 0.951], [2.167, 0.776, 4.411], [2.549, 4.747, 6.081], [6.466, 9.563, 0.152], [4.918, 9.79, 8.908], [3.492, 8.32, 5.916], [7.706, 3.075, 0.596]], "Sn": [[3.041, 10.128, 4.902], [5.693, 6.012, 2.165], [3.952, 0.951, 0.317], [5.349, 4.121, 5.035], [3.292, 3.897, 2.315], [3.028, 6.101, 10.665], [5.291, 5.445, 7.933], [9.097, 4.672, 8.061], [0.494, 4.049, 10.992], [2.871, 9.699, 9.667], [6.541, 10.859, 9.667]], "Zn": [[1.138, 6.174, 2.527], [8.517, 2.816, 5.169]]}}, "run_times": ["r²SCAN response to a field in our DFT code, 4 runs (102 atoms): 29 to 43 s each on one H100."]}